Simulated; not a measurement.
{"formula": "TaNbV2O6", "space_group": "R3", "property": "infrared spectrum", "method": {"name": "r²SCAN+U (U = 1 eV on V), from the harmonic vibrations at Γ and the Born charges, with those charges from Berry phases, and with the electronic permittivity in HSE06", "program": "dft", "known_error": "In our tests of r²SCAN on 200 measured infrared and Raman lines of 41 crystals, half of the frequencies were within 1.6% and nine in ten within 7%, soft ones worst, but no intensity was compared with a measurement; none of those tests was on a magnet."}, "notes": ["In our tests HSE06's electronic permittivity was 5% below the measured one in MnO, and 7 to 25% below PBEsol+U's in four oxides.", "By symmetry, the optical modes are 9A + 9E, seen in both Raman and infrared spectra.", "Only a few kinds of bond are examined in naming a mode's motion, so it may also stretch others.", "The magnetic order has less symmetry than the atoms, and the modes are averaged over its domains, so any splitting that it causes is left out.", "The lines are at their harmonic, transverse frequencies. Stability away from Γ wasn't calculated. Intensities are areas, averaged over directions and for a mole of the formula as it's written. A relative one has the largest as 100. Brackets give the direction of the field that is absorbed. Only the main shares of the kinetic energy are given.", "The values leave out spin–orbit coupling.", "The remaining notes are on the crystal's structure and ground state.", "r²SCAN+U can choose the wrong magnetic order, or give one to a crystal that really has none."], "caution": "Some of these results are doubtful; see the notes after them.", "structure": {"cell": {"a": 5.176, "c": 14.615}, "sites": [["Ta", "3a", 0, 0, 0], ["Nb", "3a", 0, 0, 0.4988], ["V", "3a", 0, 0, 0.3107], ["V", "3a", 0, 0, 0.8094], ["O", "9b", 0.0199, 0.3349, 0.069], ["O", "9b", 0.0344, 0.6759, 0.5749]], "relaxed_in": "r²SCAN+U (U = 1 eV on V)", "starting_structure": "a calculated one from the Alexandria database"}, "values": {"infrared_active_lines": 18, "strongest_line_cm-1": 461, "its_intensity_km_per_mol": 2189, "total_intensity_km_per_mol": 9780, "highest_polar_longitudinal_frequency_cm-1": 677, "lines": [{"frequency_cm-1": 159, "symmetry": "E (⊥ c)", "relative_intensity": 26, "raman_active": true, "kinetic_energy": "Ta 35%, V 28%, Nb 23%"}, {"frequency_cm-1": 177, "symmetry": "A (∥ c)", "relative_intensity": 6, "raman_active": true, "kinetic_energy": "V 44%, Ta 43%"}, {"frequency_cm-1": 220, "symmetry": "E (⊥ c)", "relative_intensity": 1, "raman_active": true, "kinetic_energy": "Nb 34%, V 31%, O 18%"}, {"frequency_cm-1": 223, "symmetry": "A (∥ c)", "relative_intensity": 3, "raman_active": true, "kinetic_energy": "Nb 54%, V 36%"}, {"frequency_cm-1": 264, "symmetry": "E (⊥ c)", "relative_intensity": 1, "raman_active": true, "kinetic_energy": "V 70%, O 27%"}, {"frequency_cm-1": 284, "symmetry": "E (⊥ c)", "relative_intensity": 14, "raman_active": true, "kinetic_energy": "O 62%, Nb 18%"}, {"frequency_cm-1": 305, "symmetry": "A (∥ c)", "relative_intensity": 15, "raman_active": true, "kinetic_energy": "O 61%, V 28%"}, {"frequency_cm-1": 322, "symmetry": "A (∥ c)", "relative_intensity": 2, "raman_active": true, "kinetic_energy": "V 47%, O 33%"}, {"frequency_cm-1": 351, "symmetry": "E (⊥ c)", "relative_intensity": 18, "raman_active": true, "kinetic_energy": "O 86%"}, {"frequency_cm-1": 355, "symmetry": "A (∥ c)", "relative_intensity": 0, "raman_active": true, "kinetic_energy": "O 94%"}, {"frequency_cm-1": 433, "symmetry": "E (⊥ c)", "relative_intensity": 43, "raman_active": true, "kinetic_energy": "O 90%"}, {"frequency_cm-1": 451, "symmetry": "A (∥ c)", "relative_intensity": 16, "raman_active": true, "kinetic_energy": "O 84%, V 16%"}, {"frequency_cm-1": 461, "symmetry": "E (⊥ c)", "relative_intensity": 100, "raman_active": true, "kinetic_energy": "O 89%"}, {"frequency_cm-1": 493, "symmetry": "A (∥ c)", "relative_intensity": 99, "raman_active": true, "kinetic_energy": "O 93%", "motion": "stretches Nb–O"}, {"frequency_cm-1": 519, "symmetry": "A (∥ c)", "relative_intensity": 17, "raman_active": true, "kinetic_energy": "O 98%", "motion": "stretches Ta–O"}, {"frequency_cm-1": 534, "symmetry": "E (⊥ c)", "relative_intensity": 33, "raman_active": true, "kinetic_energy": "O 96%", "motion": "stretches Nb–O and Ta–O"}, {"frequency_cm-1": 610, "symmetry": "E (⊥ c)", "relative_intensity": 47, "raman_active": true, "kinetic_energy": "O 98%", "motion": "stretches Ta–O and Nb–O"}, {"frequency_cm-1": 657, "symmetry": "A (∥ c)", "relative_intensity": 4, "raman_active": true, "kinetic_energy": "O 100%", "motion": "stretches Ta–O"}]}, "ground_state": {"method": "r²SCAN+U", "program": "dft", "energy_above_hull_meV_per_atom": 92, "magnetic_order": "antiferromagnetic"}, "notes_on_the_results": {"notes": ["The second strongest line, at 493 cm⁻¹, is 99% as strong as the strongest, so a small error could make them change places.", "The Born charges, as means over directions and each element's atoms, are 8.23 for Ta, 3.68 for Nb, 1.31 for V and −2.42 for O. A line's dipole needn't follow from the mean Born charges, since their principal values run from 0.88 to 1.88 for V and from −4.11 to −1.01 for O.", "The remaining notes are on the crystal's structure and ground state.", "In its magnetic order, a distortion strains the crystal by up to 1.5% and shifts atoms by up to 0.05 Å, which is averaged out in the structure that is given.", "The crystal has moments on Nb, which has no U, and in our tests on such compounds the gap in r²SCAN+U was typically a third of HSE06's."]}, "run_times": {"this_property": ["r²SCAN+U finite-difference Γ-point phonons with their ground state (20 atoms, 168 k-points, spin-polarised): 50 min on 16 vCPUs (Intel Xeon).", "r²SCAN+U single point with Berry-phase polarisation, 61 runs (20 atoms, 196 k-points, spin-polarised): 43 s to 2.5 min each on 16 vCPUs (Intel Xeon), summing to 95 min.", "HSE06 single point (20 atoms, 48 k-points, spin-polarised): 19 min on 16 vCPUs (Intel Xeon).", "HSE06 DFPT permittivity and Born charges with their ground state (20 atoms, 48 k-points, further k-points of its own for the field's response, spin-polarised): 38 min on 32 vCPUs (Intel Xeon).", "Together these used 64 vCPU-hours."]}}